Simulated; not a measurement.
{"formula": "C10H19NO6", "space_group": "P1", "property": "relaxed structure and formation energy", "method": {"name": "r²SCAN+rVV10", "program": "dft", "known_error": "On molecular and organic crystals with hydrogen in our tests, none with a Hubbard U, it put 14 formation energies 0.1 eV per atom below their measured enthalpies, and made volumes 5% too small, on average. Its competing phases and elements may have used any of our builds. Put on one zero, their energies agreed within 0.13 meV per atom in nine of ten, but about one magnetic run in fifty ended in another state."}, "notes": ["The hull is built from a list of measured and predicted phases of these elements, in the same method. Most of those were relaxed by a learned potential and then loosely by DFT, which in a few left the potential's cell as it was.", "The formation energy leaves out zero-point energy, which matters with so much hydrogen.", "The cohesive energy is relative to free atoms, and not to free molecules.", "An organic compound can lie far above the hull and still keep, since its bonds change only over high barriers.", "The groups are judged by their atoms' distances, and leave out bonds to metals.", "A label such as C1 counts that element's sites, in the structure's order.", "The formation energy is relative to graphite, H₂ molecules, O₂ molecules and N₂ molecules.", "Our list of phases has no other structure of this formula, so none was compared.", "In a crystal of molecules, the gap in r²SCAN+rVV10 was typically 35 to 45% narrower than by G₀W₀ in our tests."], "values": {"formation_energy_eV_per_atom": -0.412, "energy_above_hull_meV_per_atom": 200, "cohesive_energy_eV_per_atom": 4.39, "band_gap_eV": 5.55, "gap_is_direct": false, "least_direct_gap_eV": 5.62, "density_g_per_cm3": 1.54, "volume_Å3_per_atom": 7.46, "magnetic_order": "none", "covalent_groups_of_non_metals_per_formula_unit": {"C10H19NO6": 1}, "dimensions_of_bonding": 0, "is_polar": true, "nearest_neighbours_Å": {"H–O": 0.98, "C–H": 1.09, "C–O": 1.4, "C–N": 1.46}, "neighbours": {"C1": "2 O at 1.40 and 1.43 Å and 2 C at 1.53 and 1.54 Å", "C2, C3 and C5": "1 H at 1.09 to 1.10 Å, 1 O at 1.41 to 1.43 Å and 2 C at 1.51 to 1.54 Å", "C4, C8 and C10": "2 H at 1.09 to 1.10 Å (108 to 109° apart), 1 N at 1.46 to 1.47 Å and 1 C at 1.51 to 1.53 Å (N–C–C 110°)", "C6, C7 and C9": "2 H at 1.09 to 1.10 Å (107 to 109° apart), 1 O at 1.43 Å and 1 C at 1.51 Å (O–C–C 111 to 112°)", "H1, H2, H4, H5, H8, H9, H10, H11, H12, H14, H15, H16, H17, H18 and H19": "1 C at 1.09 to 1.10 Å", "H3, H6 and H7": "1 O at 0.98 Å, facing 1 O at 1.76 to 1.93 Å (O–H···O 162 to 170°)", "H13": "1 O at 0.98 Å, facing 1 N at 1.95 Å (O–H···N 125°)", "O1, O2, O3 and O5": "1 H at 0.98 Å and 1 C at 1.40 to 1.43 Å", "O4 and O6": "2 C at 1.43 Å (111 to 113° apart)", "N": "3 C (2 at 1.46 and 1 at 1.47 Å)"}, "lowest_mixture_of_other_formulas": [{"formula": "H2O", "space_group": "R-3", "share_of_atoms": 0.417, "formation_energy_eV_per_atom": -1.067, "structure_is_from": "the Materials Project"}, {"formula": "C", "share_of_atoms": 0.25}, {"formula": "NH3·H2O", "space_group": "Pbca", "share_of_atoms": 0.194, "formation_energy_eV_per_atom": -0.675}, {"formula": "CH4", "space_group": "I-43m", "share_of_atoms": 0.139, "formation_energy_eV_per_atom": -0.258, "structure_is_from": "the Materials Project"}], "energy_above_that_mixture_meV_per_atom": 200}, "measured": ["Measured at 120 K: a = 5.277 Å, b = 5.537 Å, c = 10.281 Å, α = 104.60°, β = 90.39° and γ = 104.83° (Acta Crystallographica C, 2007; COD 2016158). The relaxed volume is 4.2% smaller. In the measured cell, the relaxed fractional coordinates put every atom but H within 0.07 Å of its measured place, and every H within 0.23 Å. A measured place of H is often rough, above all where it was found with X-rays, which hardly see H and put it too near the atom that it is bonded to.", "Measured: volume 7.78 Å³/atom (120 K, diffraction)."], "structure": {"cell": {"a": 5.168, "b": 5.448, "c": 10.159, "alpha": 103.12, "beta": 91, "gamma": 104.83}, "sites": [["C", "1a", 0, 0, 0], ["C", "1a", 0.0028, 0.074, 0.2921], ["C", "1a", 0.0894, 0.3086, 0.2299], ["C", "1a", 0.1123, 0.8995, 0.8662], ["C", "1a", 0.2033, 0.2353, 0.0929], ["C", "1a", 0.5637, 0.3379, 0.6639], ["C", "1a", 0.7361, 0.6184, 0.5234], ["C", "1a", 0.7932, 0.4794, 0.7705], ["C", "1a", 0.8157, 0.851, 0.1902], ["C", "1a", 0.9713, 0.7614, 0.626], ["H", "1a", 0.0347, 0.9651, 0.6188], ["H", "1a", 0.1399, 0.6736, 0.6009], ["H", "1a", 0.1354, 0.54, 0.0414], ["H", "1a", 0.2243, 0.0722, 0.8343], ["H", "1a", 0.2508, 0.7842, 0.8826], ["H", "1a", 0.2654, 0.6784, 0.3158], ["H", "1a", 0.3569, 0.1457, 0.392], ["H", "1a", 0.3865, 0.176, 0.1079], ["H", "1a", 0.3915, 0.4205, 0.6862], ["H", "1a", 0.5027, 0.1303, 0.663], ["H", "1a", 0.5735, 0.7152, 0.5395], ["H", "1a", 0.6298, 0.9019, 0.1706], ["H", "1a", 0.7024, 0.9679, 0.8814], ["H", "1a", 0.7237, 0.4723, 0.8707], ["H", "1a", 0.7593, 0.6724, 0.2261], ["H", "1a", 0.7961, 0.6141, 0.4211], ["H", "1a", 0.8954, 0.1285, 0.3819], ["H", "1a", 0.9083, 0.3711, 0.2123], ["H", "1a", 0.9555, 0.3799, 0.7559], ["O", "1a", 0.2318, -0.0036, 0.3306], ["O", "1a", 0.2758, 0.4484, 0.0315], ["O", "1a", 0.2789, 0.5066, 0.324], ["O", "1a", 0.6363, 0.3521, 0.5305], ["O", "1a", 0.7696, 0.0751, 0.9728], ["O", "1a", 0.9381, 0.7885, 0.0665], ["N", "1a", 0.8941, 0.7524, 0.7628]], "relaxed_in": "r²SCAN+rVV10", "before_relaxation": {"source": "a measured one from the Crystallography Open Database", "space_group": "P1", "cell": {"a": 5.277, "b": 5.537, "c": 10.281, "alpha": 104.6, "beta": 90.39, "gamma": 104.83}, "sites": [["C", "1a", 0, 0, 0], ["C", "1a", 0.0096, 0.081, 0.2905], ["C", "1a", 0.0908, 0.3105, 0.2292], ["C", "1a", 0.1055, 0.8961, 0.8658], ["C", "1a", 0.2001, 0.2342, 0.0925], ["C", "1a", 0.5638, 0.3394, 0.664], ["C", "1a", 0.7287, 0.6144, 0.5266], ["C", "1a", 0.7929, 0.4768, 0.7682], ["C", "1a", 0.8229, 0.8571, 0.1899], ["C", "1a", 0.9628, 0.755, 0.6265], ["H", "1a", 0.0253, 0.9368, 0.6217], ["H", "1a", 0.1077, 0.6716, 0.6041], ["H", "1a", 0.1294, 0.5182, 0.0416], ["H", "1a", 0.2158, 0.0423, 0.8354], ["H", "1a", 0.2171, 0.783, 0.8775], ["H", "1a", 0.2952, 0.6591, 0.3075], ["H", "1a", 0.3352, 0.1317, 0.3931], ["H", "1a", 0.3628, 0.1803, 0.1068], ["H", "1a", 0.4168, 0.4192, 0.6875], ["H", "1a", 0.5029, 0.1558, 0.6659], ["H", "1a", 0.5879, 0.704, 0.5467], ["H", "1a", 0.6588, 0.9042, 0.1739], ["H", "1a", 0.692, 0.9608, 0.8987], ["H", "1a", 0.7363, 0.4701, 0.8591], ["H", "1a", 0.777, 0.7044, 0.2273], ["H", "1a", 0.7801, 0.619, 0.4347], ["H", "1a", 0.9172, 0.1318, 0.3735], ["H", "1a", 0.9327, 0.373, 0.2169], ["H", "1a", 0.9358, 0.3895, 0.7498], ["O", "1a", 0.2327, 0.0027, 0.3258], ["O", "1a", 0.27, 0.4443, 0.0318], ["O", "1a", 0.2781, 0.511, 0.3226], ["O", "1a", 0.6303, 0.3509, 0.5311], ["O", "1a", 0.7744, 0.0761, 0.9763], ["O", "1a", 0.9401, 0.7926, 0.0646], ["N", "1a", 0.8899, 0.749, 0.7633]]}}, "notes_on_the_results": {"notes": ["DFT reaches this structure both by itself and after a learned potential has taken the relaxation's first steps. No distortion of lower symmetry was looked for, except any that an order of spins or orbitals brings, so the crystal may be unstable against one.", "The strongest bonds, judged by their lengths, form separate C₁₀H₁₉O₆N groups, and the shortest contact between those is H–O at 1.76 Å. Between atoms other than H it is O–O at 2.73 Å.", "No moments survive from a start with parallel spins.", "The band gap is indirect, from the zone-boundary point k = (0.5, 0, 0) to a point near k = (−0.26, 0.02, 0.02). The least direct gap lies at a point near k = (−0.33, 0.04, 0.02). Here k is in the reciprocal axes of the conventional cell."]}, "run_times": {"relaxation_and_ground_state": ["The learned potential PET-MAD, first guess at the structure, which DFT may not use (36 atoms): 40 s on 4 vCPUs (AMD EPYC).", "r²SCAN+rVV10 single point, 2 runs (36 atoms, 36 k-points, spin-polarised): 14 s each on 16 vCPUs (AMD EPYC).", "r²SCAN+rVV10 relaxation, 4 runs (36 atoms): from 11 s (24 k-points, 6 steps) to 29 s (36 k-points, 13 steps) on 16 vCPUs (AMD EPYC), summing to 78 s.", "r²SCAN+rVV10 single point with band energies, 3 runs (36 atoms, 40 k-points): from 11 s (bands at 15 k-points) to 20 s (bands at 135 k-points) on 16 vCPUs, summing to 44 s.", "Together these used 43 vCPU-minutes."]}}